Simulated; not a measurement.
{"formula": "SrAgP", "space_group": "P6_3/mmc", "property": "large polarons", "method": {"name": "r²SCAN, by Fröhlich's model and Feynman's solution of it, from the band masses, the Born charges and the vibrations at Γ", "program": "dft", "known_error": "In our tests on six simple semiconductors and halides, the electrons' coupling lay within 20% of the value that follows from measurements in five (listed by Devreese, arXiv:cond-mat/0004497) and was half of it in CuCl (whose measured phonon we took from memory), and holes, edges of d or f bands and compounds of Pb, Bi or Po weren't tested."}, "notes": ["Masses are in electron masses, at the polar phonons' energy from each band edge, and α is the Fröhlich coupling. The model leaves out short-range forces, which can trap a carrier whatever its α."], "caution": "Some of these results are doubtful; see the notes after them.", "structure": {"cell": {"a": 4.407, "c": 8.318}, "sites": [["Sr", "2a", 0, 0, 0], ["Ag", "2c", "1/3", "2/3", 0.25], ["P", "2d", "1/3", "2/3", 0.75]], "relaxed_in": "r²SCAN", "starting_structure": "a measured one from the Crystallography Open Database"}, "values": {"electron_frohlich_coupling": null, "electron_polaron_binding_meV": null, "electron_polaron_mass_m_e": null, "hole_frohlich_coupling": 0.485, "hole_polaron_binding_meV": 13, "hole_polaron_mass_m_e": 0.21, "mean_longitudinal_polar_phonon_meV": 27}, "ground_state": {"method": "r²SCAN", "program": "dft", "energy_above_hull_meV_per_atom": 0, "magnetic_order": "none"}, "notes_on_the_results": {"notes": ["ε∞ is 11.00 and ε₀ is 21.4, and 1/ε∞ − 1/ε₀, as a mean over directions, is 0.0456. The longitudinal polar modes that screen most lie between 17 and 34 meV.", "Electrons, at Γ: the conductivity mass is 0.079, and α uses ⟨√m⟩² = 0.089. Summed over the polar modes, α is 0.34, and with a mean phonon of 26 meV the length √(ħ/2mω) is 40.3 Å. The polaron is bound by 8.9 meV, and its mass is 0.084. By direction and band, the masses run from about 0.057 to 0.29 or more, so one mass stands for them only roughly. None of these numbers for the electrons counts as a value, since in r²SCAN another valley, or a flat stretch of the band, lies within 0.05 eV of their edge, and the model leaves that out.", "Holes, at Γ: the conductivity mass is 0.19, and α uses ⟨√m⟩² = 0.18, over 2 bands. Summed over the polar modes, α is 0.48, and with a mean phonon of 26 meV the length √(ħ/2mω) is 28.1 Å. The polaron is bound by 12.9 meV, and its mass is 0.21. With the band's anisotropy, the coupling is taken to add to the polaron's mass as α = 0.54 would in a round band. By direction and band, the masses run from about 0.047 to 0.84 or more, so one mass stands for them only roughly.", "With so narrow a calculated gap, ε∞ and a light band's mass can be far off, and the polarons' values with them.", "The remaining notes are on the crystal's structure and ground state.", "At its size, the gap in r²SCAN is typically 20 to 40% too narrow, by our tests, and can be under half the real one."]}, "run_times": {"this_property": ["r²SCAN DFPT Γ-point phonons, permittivity and Born charges with their ground state (6 atoms, 405 k-points, 864-point k-mesh for the field's response in a reduced basis): 98 s on 16 vCPUs (AMD EPYC).", "r²SCAN single point with band energies, 4 runs (6 atoms, 196 k-points): from 5 s (bands at 9 k-points) to 7 s (bands at 42 k-points) on 4 vCPUs (Intel Xeon), summing to 24 s.", "Together these used 28 vCPU-minutes."]}}